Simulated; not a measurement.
{"material": "A free film of monoclinic (P2₁/c) ZrO2 with (-111) faces, 5 layers of cations thick, at its crystal's own lattice, bare", "series": ["A free film of a compound in the phase monoclinic (P2₁/c) with (-111) faces, 5 layers of cations thick, at its crystal's own lattice, bare. What changes is the compound.", "A free film of monoclinic (P2₁/c) ZrO2 with (-111) faces, at its crystal's own lattice, bare. What changes is the thickness.", "A free film of monoclinic (P2₁/c) ZrO2 with (-111) faces, 5 layers of cations thick, bare. What changes is the strain.", "A free film of monoclinic (P2₁/c) ZrO2 with (-111) faces, 5 layers of cations thick, at its crystal's own lattice, with both faces ended alike. What changes is the ending.", "A free film of monoclinic (P2₁/c) ZrO2 with (-111) faces, 5 layers of cations thick, at its crystal's own lattice, bare. What changes is the cell, in which a larger one allows more reconstructions.", "A free film of ZrO2 with faces that come from the fluorite cube's {111}, 5 layers of cations thick, at its crystal's own lattice, bare. What changes is the phase and its face.", "A free film of ZrO2, about 1.5 nm thick, at its crystal's own lattice, bare. What changes is the phase and its face."], "method": "Plane-wave PAW DFT in VASP 6.6.1, with static nuclei and a 600 eV cutoff, on a neutral periodic film of Zr20O40 with 14 Å of vacuum and a dipole correction. It was cut from the crystal's r²SCAN+rVV10 structure (indexed on a cell of 5.130, 5.234 and 5.291 Å at 90.0°, 99.1° and 90.0°), with a face of 6.760 × 7.328 Å at 63.6°. Energies are on a 1×2 k-mesh that is shifted off Γ. Levels are on a 2×2 one with Γ, which can miss a band's edge, and so are HSE06's energies, as differences from r²SCAN+rVV10's. One-shot HSE06 is HSE06's energy and levels on r²SCAN+rVV10's orbitals, without self-consistency. There is no vibrational energy, substrate or electrode. The learned potential PET-MAD, with an electrostatic term of ours, relaxed 260 arrangements of a face on 1 cut between the layers of cations, with the inside held, and then 10 whole films. It also relaxed 3 starts made from the forms that like films take at another thickness or strain, in a smaller cell or in a like compound. With steps from PET-MAD, r²SCAN+rVV10 relaxed 1 structure. No larger cell was searched, and no other phase unless this film or a like one fell into it. Every atom was free, with no symmetry. The other functionals' values are single points on that structure and on its crystal's. By our own marks, a film keeps its phase if at most a twentieth of its middle layers' bonds break, as few are new, and as vectors they lie within 0.42 Å of the crystal's on average. A bond that moves by over 1.2 Å counts as broken.", "known_errors": ["r²SCAN+rVV10's bare surface energies, as means over Wulff shapes, against 17 measured on oxides, nearly all by calorimetry on powders: 28% off on average (our mark is 25%), and 7 are too large in size; the changes between them are 79% off (mark 50%), and 37 of 49 go the right way. This missed our marks. The measurements disagree too: monoclinic ZrO2 has 3.45 J/m² by its heat of solution (Radha et al., 2009), and 1.93 by that of adsorbing water (Drazin and Castro, 2015).", "r²SCAN+rVV10's shifts of the outer atoms, against 18 from diffraction on TiO2, Al2O3, MgO and ZnO: 64% off on average (our mark is 40%), and 12 are too large in size; 16 of 18 have the right sign. This missed our marks.", "The crystals' ionisation energies in HSE06, one-shot or self-consistent, against 9 from photoemission on oxides and GaN: 7% off on average (our mark is 10%), and 3 are too large in size; the changes between them are 71% off (mark 50%), and 24 of 27 go the right way. This missed our marks.", "A search with twice the effort, from another seed, found a lower form, by over 0.02 J/m², in 0 of 40 bare films that keep their phase. The largest gain was 0.00 J/m², or 0% of their mean surface energy.", "The records give the forms so found, but a film with no such start may have missed as much.", "In PBEsol, Quantum ESPRESSO's energies for each area differ from VASP's by 1.1% on average, in 82 of our bare films.", "On average over the 319 of our bare ZrO2 films that had both, one-shot HSE06 differs from self-consistent HSE06 by 0.2% in the energy for each area, +0.05 eV (+0.6%) in the ionisation energy and +0.12 eV (+2.4%) in the gap."], "thickness_at_the_crystal's_density_nm": 1.58, "r²SCAN+rVV10_phase": "Of the 50 bonds that its middle has as cut, it has broken 0, and it has made 0 new. As vectors they lie 0.03 Å from the crystal's. The coordination there is 6.7. So it keeps its phase.", "energies": {"about": "The film's energy over that of its crystal, for the area of its two faces, so it's their mean.", "surface_energy_J_per_m2": {"r²SCAN+rVV10": 1.363, "r²SCAN": 1.14, "PBEsol": 1.082, "LDA": 1.294, "one-shot HSE06": 1.044, "spread_as_percent_of_the_main_value": 23}, "the_compound's_usual_phase": "monoclinic (P2₁/c)", "the_film's_energy_over_that_phase's_crystal_meV_per_cation": {"r²SCAN+rVV10": 377.4, "r²SCAN": 315.8, "PBEsol": 299.7, "LDA": 358.3, "one-shot HSE06": 289.1}}, "r²SCAN+rVV10_stress": {"about": "The film's stress beyond its crystal's, as the mean of its two faces. It's positive where a face would shrink, and x is along the cell's first axis.", "surface_stress_N_per_m": {"xx": 3.6, "yy": 2.16, "xy": 0.15}}, "levels_eV": {"the_top's_vacuum_over_the_bottom's": {"r²SCAN+rVV10": 0.0, "r²SCAN": 0.0, "PBEsol": 0.0, "LDA": 0.0}, "about_the_edges": "Against the vacuum beside each face. The film's own edges are its last filled and first empty levels, wherever in the film they lie. The crystal's edges are those of the bulk, placed by the mean potential at the middle layers' cations, so they leave out surface states and confinement.", "the_film's_own_edges": {"r²SCAN+rVV10": {"top": {"ionisation_energy": 6.85, "electron_affinity": 2.92}, "bottom": {"ionisation_energy": 6.84, "electron_affinity": 2.92}, "gap": 3.92}, "one-shot HSE06": {"top": {"ionisation_energy": 7.6, "electron_affinity": 2.48}, "bottom": {"ionisation_energy": 7.59, "electron_affinity": 2.48}, "gap": 5.11}}, "the_crystal's_edges": {"r²SCAN+rVV10": {"top": {"ionisation_energy": 7.16, "electron_affinity": 3.01}, "bottom": {"ionisation_energy": 7.16, "electron_affinity": 3.01}, "gap": 4.15}, "one-shot HSE06": {"top": {"ionisation_energy": 7.89, "electron_affinity": 2.58}, "bottom": {"ionisation_energy": 7.89, "electron_affinity": 2.58}, "gap": 5.31}}}, "r²SCAN+rVV10_structure": {"about": "Coordinations are Hoppe's effective ones, with their weighted bond lengths. An anion's charge is Bader's, with its hydrogens'. A face's anions are those down to 1.2 Å under its outer layer of cations.", "space_group_within_0.05_A": "P-1", "its_cut_leaves_two_like_faces": true, "the_crystal": {"coordination": 6.7, "bond_A": 2.143, "bader_charge_e": 2.68, "anions": ["4 O on 3 cations at 2.10 Å, -1.31 e", "4 O on 4 cations at 2.21 Å, -1.36 e"]}, "layers_of_cations_from_the_top": {"coordination": [5.8, 6.8, 6.7, 6.8, 5.8], "bond_A": [2.122, 2.143, 2.142, 2.143, 2.122], "bader_charge_e": [2.64, 2.68, 2.67, 2.68, 2.64]}, "spacings_between_them_A": [3.176, 3.166, 3.166, 3.176], "their_changes_from_the_crystal's_percent": [0.5, 0.2, 0.2, 0.5], "each_face's_anions_and_any_foreign_ones_inside": {"top": ["1 O on 2 cations at 1.98 Å, -1.21 e", "4 O on 3 cations at 2.15 Å, -1.34 e", "2 O on 4 cations at 2.20 Å, -1.37 e"], "bottom": ["1 O on 2 cations at 1.98 Å, -1.21 e", "4 O on 3 cations at 2.15 Å, -1.34 e", "2 O on 4 cations at 2.20 Å, -1.37 e"]}, "cell_A": [[6.76, 0.0, 0.0], [3.255, 6.566, 0.0], [0.0, 0.0, 29.1]], "fractional_positions": {"O": "0.7732 0.2250 0.7600; 0.1518 0.3567 0.7450; 0.6856 0.8681 0.7416; 0.3870 0.5348 0.7288; 0.1187 0.8977 0.7204; 0.7952 0.5419 0.6931; 0.3495 0.0659 0.6863; 0.7018 0.1953 0.6742; 0.0910 0.6093 0.6526; 0.4500 0.7205 0.6393; 0.0047 0.2444 0.6317; 0.6913 0.8915 0.6159; 0.4122 0.2698 0.6010; 0.0982 0.9141 0.5858; 0.6542 0.4408 0.5789; 0.0166 0.5598 0.5664; 0.3970 0.9656 0.5429; 0.7542 0.0903 0.5297; 0.3136 0.6124 0.5228; 0.9959 0.2609 0.5073; 0.7197 0.6347 0.4927; 0.4020 0.2832 0.4771; 0.9613 0.8054 0.4703; 0.3184 0.9300 0.4571; 0.6990 0.3358 0.4336; 0.0612 0.4548 0.4211; 0.6173 0.9815 0.4141; 0.3032 0.6258 0.3990; 0.0240 0.0041 0.3841; 0.7107 0.6513 0.3683; 0.2654 0.1751 0.3607; 0.6244 0.2865 0.3474; 0.0138 0.7000 0.3258; 0.3660 0.8296 0.3137; 0.9203 0.3537 0.3069; 0.5968 0.9980 0.2797; 0.3285 0.3607 0.2712; 0.0297 0.0276 0.2584; 0.5638 0.5387 0.2550; 0.9423 0.6707 0.2400", "Zr": "0.5186 0.2108 0.7296; 0.0319 0.6545 0.7203; 0.9824 0.2125 0.7110; 0.4723 0.7626 0.7108; 0.8128 0.5784 0.6204; 0.3308 0.0349 0.6125; 0.7708 0.1295 0.6057; 0.2960 0.5792 0.5965; 0.1168 0.9499 0.5115; 0.6405 0.3967 0.5027; 0.0753 0.4989 0.4972; 0.5987 0.9457 0.4885; 0.4196 0.3165 0.4035; 0.9445 0.7660 0.3943; 0.3846 0.8608 0.3875; 0.9026 0.3171 0.3795; 0.2432 0.1329 0.2892; 0.7331 0.6831 0.2890; 0.6840 0.2409 0.2796; 0.1972 0.6843 0.2704"}}, "run_times": ["a crystal's r²SCAN+rVV10 relaxation in VASP, with steps from PET-MAD (12 atoms): 274 s on 16 vCPUs (AMD EPYC).", "a search of the faces with the learned potential PET-MAD, 2 runs (60 atoms): 151 to 247 s each on 16 vCPUs (AMD EPYC).", "a film's r²SCAN+rVV10 relaxation in VASP, with steps from PET-MAD (60 atoms): 602 s on 16 vCPUs (AMD EPYC).", "relaxations with the learned potential PET-MAD (60 atoms): 57 s on 8 vCPUs (AMD EPYC).", "a film's single points in VASP, in r²SCAN+rVV10, r²SCAN, PBEsol and the LDA, with Bader's charges by critic2 (60 atoms): 1,135 s on 16 vCPUs (AMD EPYC).", "a film's one-shot HSE06 single point in VASP, after one in r²SCAN+rVV10 (60 atoms): 1,290 s on 16 vCPUs (AMD EPYC).", "a crystal's single points in VASP, in r²SCAN+rVV10, r²SCAN, PBEsol and the LDA, with Bader's charges by critic2 (12 atoms): 253 s on 8 vCPUs (AMD EPYC).", "a crystal's one-shot HSE06 single point in VASP, after one in r²SCAN+rVV10, 2 runs (12 atoms): 197 to 276 s each on 8 vCPUs (AMD EPYC).", "a crystal's single points in VASP, in r²SCAN+rVV10, r²SCAN, PBEsol and the LDA, with Bader's charges by critic2 (12 atoms): 179 s on 16 vCPUs (AMD EPYC)."]}